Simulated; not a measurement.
{"formula": "Na2CoGeO4", "space_group": "Pc", "property": "orbital make-up of the electronic states", "method": {"name": "r²SCAN+U (U = 2.3 eV on Co), with Löwdin's projections of the states", "program": "our DFT code", "known_error": "In our tests on eleven compounds of Cr to Ni, VASP's U, which acts on other orbitals than our DFT code's, gave the d states 1 to 9 points more of the valence edge, in one made the lowest empty state another band's, and moved the d states' centre up by up to 0.4 eV and the anion's p down by up to 0.6 in the five where those were compared, while another choice of orbitals often changes a share by 10 to 60% of itself."}, "notes": ["Our DFT code projects the states on free atoms' orbitals, made orthogonal by Löwdin's method, and our own script averages over energy, so counts and shares are approximate.", "A shell's centre is the mean energy of the middle 80% of its filled states, over all its element's atoms, and its marks are the means around their 10% and 90% points. Its count includes its share of the bonds, so a formally empty shell has one too.", "What a shell has below the lowest energy that is counted, as in the 2s bands of N, O and F, is left out, so its count can be short.", "Energies are from the valence-band top, and states are counted down to −12 eV, or −17 for Ge 4s. A shell may have gaps between its marks, so its centre is a mean and needn't be a level. Weight in a distant band can pull a mark far out, and the centre too.", "The U lowers the filled states of the shell that it acts on and raises the empty ones, so these figures depend on its size.", "The shares of the highest filled and the lowest empty state are means over any states that are degenerate with them. Those within 0.3 eV can differ, since a flatter band nearby can outweigh that state.", "The remaining notes are on the crystal's structure and ground state.", "In our tests on oxides, the gap in r²SCAN with a U missed measured ones by 0.5 eV on average, and was about as often too wide as too narrow.", "r²SCAN+U can choose the wrong magnetic order, or give one to a crystal that really has none."], "caution": "Some of these results are doubtful; see the notes after them.", "values": {"filled_shells": {"Co 3d": {"electrons_per_atom": 7.2, "centre_eV": -2.47, "lower_mark_eV": -5.1, "upper_mark_eV": -0.2}, "Ge 4s": {"electrons_per_atom": 0.5, "centre_eV": -7.5, "lower_mark_eV": -7.7, "upper_mark_eV": -6.1}, "Ge 4p": {"electrons_per_atom": 1.0, "centre_eV": -4.56, "lower_mark_eV": -5.4, "upper_mark_eV": -2.5}, "O 2p": {"electrons_per_atom": 5.2, "centre_eV": -2.95, "lower_mark_eV": -5.6, "upper_mark_eV": -1.1}}, "shares_within_0.3_eV_of_the_valence_band_top_percent": {"Co 3d": 70, "O 2p": 28, "Ge 4p": 1, "the rest": 1}, "shares_within_0.3_eV_of_the_conduction_band_bottom_percent": {"O 2p": 7, "Ge 4s": 6, "the rest": 87}, "shares_of_the_highest_filled_state_percent": {"Co 3d": 64, "O 2p": 35, "the rest": 1}, "shares_of_the_lowest_empty_state_percent": {"Ge 4s": 5, "O 2p": 4, "the rest": 91}, "other_spins_edge_below_the_valence_band_top_eV": 0.61, "other_spins_edge_above_the_conduction_band_bottom_eV": 0.21, "top_and_bottom_have_opposite_spins": true}, "structure": {"cell": {"a": 5.318, "b": 5.614, "c": 8.913, "beta": 126.6}, "sites": [["Na", "2a", 0, 0.1773, 0], ["Na", "2a", 0.2577, 0.3216, 0.7552], ["Co", "2a", 0.7618, 0.3154, 0.2482], ["Ge", "2a", 0.5208, 0.1834, 0.5024], ["O", "2a", 0.1774, 0.2947, 0.2971], ["O", "2a", 0.4613, 0.1194, 0.0269], ["O", "2a", 0.6357, 0.3431, 0.7049], ["O", "2a", 0.825, 0.2059, 0.4776]], "relaxed_in": "r²SCAN+U (U = 2.3 eV on Co)", "starting_structure": "a measured one from the Crystallography Open Database"}, "ground_state": {"method": "r²SCAN+U", "program": "our DFT code", "energy_above_hull_meV_per_atom": 0, "magnetic_order": "ferromagnetic", "kind_of_order_is_decided_in_this_method": false}, "notes_on_the_results": {"notes": ["The rest of the states lies in shells that aren't named, such as most elements' outer s, or in no orbital, as between the atoms. At the conduction-band bottom it is so large that the named shells are a poor description. Most metals' empty p shells aren't projected on, so their neighbours' counts and shares take in part of that weight.", "The remaining notes are on the crystal's structure and ground state.", "The magnetic order is undecided, since the lowest states are too close to rank with confidence.", "The gap depends on the order: in r²SCAN+U and on the same k-points, another state, with opposed spins and no net moment, has a gap that is 0.16 eV wider.", "The electrons with a U may settle in several states, and this is the lowest that a search found in this cell."]}, "run_times": {"this_property": ["Our DFT code, r²SCAN+U single point with density of states (16 atoms, 100 k-points, 880-point k-mesh for the density of states, spin-polarised): 1.9 min on 16 vCPUs (AMD EPYC)."]}}